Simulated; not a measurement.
{"formula": "BaZnOSe", "space_group": "P3m1", "property": "phonon spectrum", "method": {"name": "harmonic phonons by finite displacements in r²SCAN", "program": "The DFT code for the forces and phonopy 4.13 for the interpolation, with our own scripts for the force constants and sums", "known_error": "In our tests of r²SCAN on insulators without moments, the highest optical frequency at Γ, without any longitudinal shift, was typically 1.3% from the measured one (91 crystals) and the entropy at 298 K 1.2% (62), with nine in ten within about 6 and 4%, but one soft polar mode was 30% too low."}, "notes": ["The force constants are from frozen waves at 8 distinct wavevectors, on a superlattice that is at least 12 Å across.", "The LO–TO splitting is from Born charges and ε∞ found by perturbation theory with r²SCAN.", "The optical frequencies at Γ are without the shift of the longitudinal modes.", "The sums over the modes are given whether or not the crystal survives to each temperature, and leave out anharmonicity and thermal expansion.", "An instability between the calculated wavevectors could be missed, as could a weak one to a uniform strain.", "The Debye temperature is that of a Debye spectrum with the same mean frequency, and can lie far from the usual one, which rests on the sound waves.", "The dispersion's lines are in the reciprocal axes of the conventional cell, and run from Γ up to the wave that doubles the primitive cell. A point with * is interpolated, which is least sure for the lowest branches, and can make a real mode imaginary. At ζ = 0 the longitudinal modes have their shift for that direction.", "The remaining notes are on the crystal's structure and ground state.", "The gap of an oxide of Zn, Cd, In or tetravalent Sn in r²SCAN is often half the real one."], "caution": "The crystal's structure or ground state is in some doubt; see the notes after the results.", "values": {"has_imaginary_modes": false, "highest_frequency_cm-1": 592, "optical_frequencies_at_gamma_cm-1": [75, 75, 110, 149, 149, 185, 288, 288, 530], "highest_longitudinal_frequency_at_gamma_cm-1": 591, "frequencies_at_zone_boundary_cm-1": {"L": [43, 48, 96, 100, 116, 147, 150, 164, 195, 278, 359, 506], "A": [46, 46, 61, 61, 87, 103, 149, 149, 191, 290, 290, 592], "M": [59, 59, 90, 100, 107, 148, 154, 165, 196, 279, 363, 508]}, "dispersion_cm-1": {"(ζ, 0, 0)": {"ζ = 0": [0, 0, 0, 75, 78, 110, 149, 181, 185, 288, 365, 530], "ζ = 1/8*": [22, 24, 50, 78, 86, 108, 148, 180, 186, 287, 368, 526], "ζ = 1/4": [43, 46, 80, 84, 103, 113, 148, 175, 191, 284, 371, 518], "ζ = 3/8*": [55, 58, 89, 90, 110, 140, 148, 169, 194, 280, 367, 511], "ζ = 1/2": [59, 59, 90, 100, 107, 148, 154, 165, 196, 279, 363, 508]}, "(ζ, ζ, 0)": {"ζ = 0": [0, 0, 0, 75, 78, 110, 149, 181, 185, 288, 365, 530], "ζ = 1/6*": [37, 64, 78, 100, 104, 115, 150, 173, 190, 285, 369, 515], "ζ = 1/4": [45, 68, 94, 106, 118, 139, 154, 166, 190, 285, 359, 505], "ζ = 1/3*": [40, 70, 99, 105, 129, 143, 160, 165, 187, 287, 353, 501], "ζ = 1/2": [59, 59, 90, 100, 107, 148, 154, 165, 196, 279, 363, 508]}, "(0, 0, ζ)": {"ζ = 0": [0, 0, 0, 75, 75, 145, 149, 149, 185, 288, 288, 591], "ζ = 1/8*": [15, 15, 25, 74, 74, 141, 149, 149, 186, 288, 288, 591], "ζ = 1/4*": [28, 28, 49, 70, 70, 130, 149, 149, 189, 289, 289, 592], "ζ = 3/8*": [40, 40, 65, 65, 72, 116, 149, 149, 191, 290, 290, 592], "ζ = 1/2": [46, 46, 61, 61, 87, 103, 149, 149, 191, 290, 290, 592]}}, "density_of_states": {"bin_width_cm-1": 40, "percent_of_modes": [3, 18, 23, 15, 17, 0, 1, 8, 5, 2, 0, 0, 6, 2, 0]}, "mean_frequency_cm-1": 182, "mean_frequency_by_element_cm-1": {"Ba": 95, "Zn": 145, "O": 358, "Se": 130}, "debye_temperature_of_the_mean_frequency_K": 349, "widest_gap_cm-1": 130, "branch_groups": [{"branches": 9, "range_cm-1": [0, 196], "kinetic_energy_percent": {"Se": 33, "Ba": 32, "Zn": 32}}, {"branches": 2, "range_cm-1": [278, 371], "kinetic_energy_percent": {"O": 93}}, {"branches": 1, "range_cm-1": [501, 592], "kinetic_energy_percent": {"O": 87, "Zn": 13}}], "zero_point_energy_meV_per_atom": 33.8, "vibrational_free_energy_meV_per_atom": {"50 K": 33, "100 K": 28, "200 K": 6, "298 K": -26, "600 K": -166, "1000 K": -411}, "vibrational_entropy_J_per_K_mol_atoms": {"50 K": 5.4, "100 K": 14.0, "200 K": 26.8, "298 K": 35.6, "600 K": 52.2, "1000 K": 64.8}, "isochoric_heat_capacity_J_per_K_mol_atoms": {"50 K": 8.9, "100 K": 15.7, "200 K": 21.0, "298 K": 22.9, "600 K": 24.4, "1000 K": 24.7}, "isochoric_specific_heat_at_298_K_J_per_g_K": 0.307, "mean_on_site_force_constant_N_per_m": {"Ba": 100, "Zn": 114, "O": 135, "Se": 89}, "rms_displacement_along_one_axis_at_298_K_Å": {"Ba": 0.117, "Zn": 0.119, "O": 0.116, "Se": 0.106}, "rms_displacement_along_one_axis_at_0_K_Å": {"Ba": 0.042, "Zn": 0.049, "O": 0.062, "Se": 0.045}, "rms_displacement_by_axis_at_298_K_Å": {"Ba": {"c": 0.14, "perpendicular to c": 0.103}, "Zn": {"c": 0.105, "perpendicular to c": 0.125}, "O": {"c": 0.107, "perpendicular to c": 0.121}, "Se": {"c": 0.118, "perpendicular to c": 0.099}}}, "structure": {"cell": {"a": 4.149, "c": 6.158}, "sites": [["Ba", "1a", 0, 0, 0], ["Zn", "1b", "1/3", "2/3", 0.442], ["O", "1b", "1/3", "2/3", 0.1351], ["Se", "1c", "2/3", "1/3", 0.5842]], "relaxed_in": "r²SCAN", "starting_structure": "a calculated one from the Alexandria database"}, "ground_state": {"method": "r²SCAN", "program": "dft", "energy_above_hull_meV_per_atom": 63, "magnetic_order": "none"}, "notes_on_the_results": {"notes": ["The zone's boundary is listed only where a wave doubles the cell. The softest mode there has 71% of its kinetic energy on Ba, 14% on Se and 12% on Zn, and moves the atoms mostly along c. Ba moves furthest.", "The remaining notes are on the crystal's structure and ground state.", "Another structure of this formula, one from OQMD in space group P6_3mc, lies 25 meV per atom below the crystal."]}, "run_times": {"this_property": ["r²SCAN single point, 29 runs: from 13 s (4 atoms, 288 k-points) to 39 s (8 atoms, 144 k-points) on 4 vCPUs (Intel Xeon), summing to 14 min.", "r²SCAN single point, 30 runs (16 atoms, 72 k-points): 6 to 30 s each on 16 vCPUs, summing to 8.2 min.", "r²SCAN DFPT permittivity and Born charges with their ground state (4 atoms, 240 k-points, further k-points of its own for the field's response): 52 s on 4 vCPUs (Intel Xeon).", "phonopy, phonon spectrum and thermal properties from given force constants (4 atoms): 1 s on 4 vCPUs (AMD EPYC).", "phonopy, phonon density of states from given force constants (4 atoms): 1 s on 4 vCPUs (AMD EPYC).", "phonopy, phonon dispersion from given force constants (4 atoms): 1 s on 4 vCPUs (AMD EPYC).", "Together these used 3.2 vCPU-hours."]}}